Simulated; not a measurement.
{"material": "Na on diamond(111)", "family": "contacts to diamond", "design": {"semiconductor": "diamond", "face": "(111)", "contact": "Na", "termination": null}, "name": "Na on diamond(111)", "semiconductor": "diamond", "semiconductor_face": "(111)", "contact": "Na", "contact_structure": "bcc", "contact_space_group": "Im-3m", "spin": "none, so any magnetic order is left out", "terminating_element": null, "segregated_element": null, "method": "Periodic cells of alternating semiconductor and contact, each with two interfaces and its own orientation of the contact, which takes the strain. The learned potential PET-MAD chose each cell's endings and arrangement. Our DFT code then relaxed all but the semiconductor's middle in r²SCAN (PAW, 480 eV). A barrier joins r²SCAN's Fermi level to the bulk's HSE06 band edges through the electrostatic potential in that middle, with spin–orbit coupling in the valence edge. It and the interface energy are means of the cell's two interfaces. The interface energy is against the bulk semiconductor and the strained contact, whose strain energy is the learned potential's, at the chemical potentials given, which are in the middle of any range that is left free, and against the pure element for any added atoms. That with no reservoir has each cell at the potentials that favour it least, of those that the two crystals allow. A relaxation has settled once its forces are under 0.12 eV/Å and the next step promises under 0.03 eV, or once they are under 0.35 eV/Å and two steps have gained under 0.03 eV.", "check_against_measurements": {"summary": "This method failed its comparison with measurements on such contacts. Against published hole barriers of 38 contacts on bare or terminated diamond, it was 0.62 eV off (root mean square), and 0.31 eV too high on average. The difference between two contacts or terminations was 0.66 eV off, which ties with the 0.67 eV of predicting none. Compounds and interface energies are unchecked. That comparison came before terminated faces were made to keep their order, and a rerun of most of those cases was no better. The calculated gap is 5.30 eV, against a measured 5.47 (as quoted by Baumann and Nemanich, Journal of Applied Physics 83, 2072, 1998). So these values are this method's, and aren't known to be a real contact's.", "properties": {}}, "notes": ["every interface is clean and at 0 K; the search lets the outer 3 to 4 Å of each crystal mix, which for a reactive metal can take up most or all of the contact, as that may be only 11 Å thick", "the search is short and can miss the lowest arrangement, and the barriers have no image lowering or band bending", "the k-mesh is shifted to leave out the zone's centre, so states at a band's very edge aren't sampled; a negative barrier means that the Fermi level lies in the band, and its size is rough", "VASP supplied the band edges' small steps from the k-mesh to the true extrema, and the spin–orbit shift"], "electron_barrier_eV": 3.56, "hole_barrier_eV": 1.74, "hse06_band_gap_eV": 5.3, "interface_energy_J_per_m2": 4.66, "interface_energy_with_no_reservoir_J_per_m2": 4.66, "values_are": "means over the cells", "cells_without_a_result": 0, "barrier_standard_error_eV": 0.07, "barrier_standard_error_is": "from the 0.14 eV by which such a contact's cells usually scatter", "chemical_potentials_against_the_elements_eV": {"C": 0.0, "Na": 0.0}, "cells": [{"contact_face": "(110)", "contact_strains_percent": [3.3, -5.1], "area_angstrom2": 49.4, "formula": "C162Na22", "electron_barrier_eV": 3.56, "hole_barrier_eV": 1.73, "interface_energy_J_per_m2": 4.57, "k_mesh": [4, 4, 1], "largest_force_eV_per_angstrom": 0.348, "relaxation_settled": true, "thickest_mixed_layer_angstrom": 0.0, "contact_atoms": 22, "contact_atoms_over_3.6_angstrom_from_the_semiconductors": 12, "structure_from_the_learned_potential": {"lattice_angstrom": [[-1.259, 6.541, 0.0], [-7.553, 0.0, 0.0], [1.116, 0.031, 34.184]], "species": ["Na", "Na", "Na", "Na", "Na", "C", "C", "C", "C", "C", "C", "C", "C", "C", "C", "C", "C", "C", "C", "C", "C", "C", "C", "C", "C", "C", "C", "C", "C", "C", "C", "C", "C", "C", "C", "C", "C", "C", "C", "C", "C", "C", "C", "C", "C", "C", "C", "C", "C", "C", "C", "C", "C", "C", "C", "C", "C", "C", "C", "C", "C", "C", "C", "C", "C", "C", "C", "C", "C", "C", "C", "C", "C", "C", "C", "C", "C", "C", "C", "C", "C", "C", "C", "C", "C", "C", "C", "C", "C", "C", "C", "C", "C", "C", "C", "C", "C", "C", "C", "C", "C", "C", "C", "C", "C", "C", "C", "C", "C", "C", "C", "C", "C", "C", "C", "C", "C", "C", "C", "C", "C", "C", "C", "C", "C", "C", "C", "C", "C", "C", "C", "C", "C", "C", "C", "C", "C", "C", "C", "C", "C", "C", "C", "C", "C", "C", "C", "C", "C", "C", "C", "C", "C", "C", "C", "C", "C", "C", "C", "C", "C", "C", "C", "C", "C", "C", "C", "Na", "Na", "Na", "Na", "Na", "Na", "Na", "Na", "Na", "Na", "Na", "Na", "Na", "Na", "Na", "Na", "Na"], "cartesian_positions_angstrom": [[-4.444, 0.286, -10.682], [-3.582, 4.047, -10.651], [-8.653, 6.139, -10.63], [-6.425, 3.475, -10.613], [-1.469, 2.034, -10.575], [-6.302, 5.088, -8.54], [-6.302, 0.733, -8.51], [-5.041, 2.905, -8.509], [-2.528, 2.914, -8.499], [-1.267, 0.711, -8.493], [-7.573, 2.909, -8.491], [-1.278, 5.08, -8.46], [-3.78, 5.101, -8.461], [-3.783, 0.739, -8.427], [-5.04, 1.455, -8.299], [-2.532, 5.809, -8.282], [-1.272, 3.63, -8.275], [-7.558, 5.813, -8.097], [-6.306, 3.634, -8.088], [-5.045, 5.822, -8.096], [-7.563, 1.452, -8.09], [-2.522, 1.457, -8.084], [-3.781, 3.637, -8.073], [-6.293, 3.632, -6.435], [-7.56, 5.81, -6.439], [-7.555, 1.453, -6.432], [-3.782, 3.638, -6.427], [-5.038, 5.812, -6.426], [-2.515, 1.456, -6.428], [-1.258, 3.639, -6.312], [-5.037, 1.452, -6.307], [-2.513, 5.812, -6.305], [-3.78, 2.178, -5.937], [-5.038, 4.363, -5.934], [-6.294, 2.174, -5.937], [-2.514, 4.362, -5.934], [-5.04, 0.001, -5.937], [-2.512, -0.005, -5.938], [-7.557, 4.358, -5.941], [-1.264, 6.539, -5.939], [-1.26, 2.188, -5.936], [-5.038, 4.358, -4.374], [-3.776, 2.18, -4.364], [-2.518, 0.003, -4.364], [-7.546, 4.361, -4.366], [-6.296, 6.538, -4.36], [-6.298, 2.182, -4.357], [-7.55, 0.004, -4.363], [-1.256, 2.18, -4.363], [-2.522, 4.361, -4.351], [-5.036, 2.909, -3.859], [-6.29, 5.086, -3.856], [-6.295, 0.727, -3.856], [-2.519, 2.907, -3.856], [-3.783, 5.089, -3.858], [-3.774, 0.724, -3.856], [-7.552, 2.907, -3.855], [-1.256, 5.088, -3.857], [-1.259, 0.73, -3.855], [-5.036, 2.907, -2.313], [-6.294, 5.088, -2.313], [-6.294, 0.727, -2.313], [-2.518, 2.907, -2.313], [-3.777, 5.088, -2.313], [-3.777, 0.727, -2.313], [-7.553, 2.907, -2.313], [-1.259, 5.088, -2.313], [-1.259, 0.727, -2.313], [-3.777, 3.634, -1.799], [-5.036, 5.814, -1.799], [-5.036, 1.454, -1.799], [-1.259, 3.634, -1.799], [-2.518, 5.814, -1.799], [-2.518, 1.454, -1.799], [-6.294, 3.634, -1.799], [-7.553, 5.814, -1.799], [-7.553, 1.454, -1.799], [-3.777, 3.634, -0.257], [-5.036, 5.814, -0.257], [-5.036, 1.454, -0.257], [-1.259, 3.634, -0.257], [-2.518, 5.814, -0.257], [-2.518, 1.454, -0.257], [-6.294, 3.634, -0.257], [-7.553, 5.814, -0.257], [-7.553, 1.454, -0.257], [-2.518, 4.361, 0.257], [-3.777, 6.541, 0.257], [-3.777, 2.18, 0.257], [-7.553, 4.361, 0.257], [-1.259, 6.541, 0.257], [-1.259, 2.18, 0.257], [-5.036, 4.361, 0.257], [-6.294, 6.541, 0.257], [-6.294, 2.18, 0.257], [-2.518, 4.361, 1.799], [-3.777, 6.541, 1.799], [-3.777, 2.18, 1.799], [-7.553, 4.361, 1.799], [-1.259, 6.541, 1.799], [-1.259, 2.18, 1.799], [-5.036, 4.361, 1.799], [-6.294, 6.541, 1.799], [-6.294, 2.18, 1.799], [-1.259, 5.088, 2.313], [-1.259, 0.727, 2.313], [-2.518, 2.907, 2.313], [-6.294, 5.088, 2.313], [-6.294, 0.727, 2.313], [-7.553, 2.907, 2.313], [-3.777, 5.088, 2.313], [-3.777, 0.727, 2.313], [-5.036, 2.907, 2.313], [-1.271, 5.089, 3.852], [-1.258, 0.735, 3.855], [-2.513, 2.897, 3.857], [-6.291, 5.089, 3.855], [-6.294, 0.723, 3.854], [-7.556, 2.905, 3.857], [-3.771, 5.08, 3.852], [-3.78, 0.722, 3.855], [-5.04, 2.912, 3.852], [-5.036, 1.461, 4.354], [-5.023, 5.808, 4.356], [-1.256, 3.633, 4.357], [-2.524, 5.826, 4.36], [-7.562, 5.805, 4.354], [-3.775, 3.623, 4.358], [-2.522, 1.446, 4.374], [-7.551, 1.452, 4.368], [-6.301, 3.635, 4.365], [-5.044, 1.444, 5.926], [-2.517, 5.806, 5.93], [-2.518, 1.447, 5.94], [-1.262, 3.637, 5.932], [-7.552, 5.817, 5.929], [-7.557, 1.457, 5.931], [-5.046, 5.809, 5.928], [-3.774, 3.635, 5.929], [-6.301, 3.632, 5.926], [-6.297, 6.539, 6.28], [-2.518, 4.359, 6.298], [-6.3, 2.181, 6.422], [-5.043, 4.355, 6.418], [-2.518, -0.008, 6.423], [-3.779, 2.172, 6.42], [-7.556, 0.002, 6.425], [-1.264, 2.182, 6.431], [-7.556, 4.363, 6.424], [-3.785, 2.187, 8.062], [-3.768, 6.535, 8.069], [-1.258, 6.533, 8.075], [-5.032, 4.359, 8.076], [-6.291, 2.181, 8.086], [-7.555, 4.359, 8.086], [-1.252, 2.185, 8.101], [-2.518, 4.354, 8.282], [-6.29, 6.543, 8.295], [-6.278, 0.722, 8.405], [-6.295, 5.103, 8.431], [-3.772, 5.077, 8.447], [-3.774, 0.721, 8.469], [-2.524, 2.907, 8.474], [-5.041, 2.905, 8.502], [-1.257, 5.086, 8.5], [-7.545, 2.905, 8.519], [-1.255, 0.729, 8.519], [-1.414, 3.486, 10.587], [-6.146, 4.031, 10.6], [-4.015, 2.031, 10.598], [-3.659, 6.133, 10.626], [-7.098, 0.489, 10.641], [-3.939, 4.328, 14.016], [-7.746, 4.415, 14.109], [-1.47, 1.132, 14.037], [-5.203, 1.048, 14.005], [-2.71, 2.687, 17.097], [-6.494, 2.692, 17.08], [-1.494, 5.979, 17.114], [-5.274, 5.985, 17.068], [-1.469, 1.026, 20.191], [-5.282, 1.091, 20.161], [-7.767, 4.306, 20.178], [-4.005, 4.364, 20.027]]}, "structure_relaxed_in_r2scan": {"lattice_angstrom": [[-1.259, 6.541, 0.0], [-7.553, 0.0, 0.0], [1.129, -0.149, 33.216]], "species": ["Na", "Na", "Na", "Na", "Na", "C", "C", "C", "C", "C", "C", "C", "C", "C", "C", "C", "C", "C", "C", "C", "C", "C", "C", "C", "C", "C", "C", "C", "C", "C", "C", "C", "C", "C", "C", "C", "C", "C", "C", "C", "C", "C", "C", "C", "C", "C", "C", "C", "C", "C", "C", "C", "C", "C", "C", "C", "C", "C", "C", "C", "C", "C", "C", "C", "C", "C", "C", "C", "C", "C", "C", "C", "C", "C", "C", "C", "C", "C", "C", "C", "C", "C", "C", "C", "C", "C", "C", "C", "C", "C", "C", "C", "C", "C", "C", "C", "C", "C", "C", "C", "C", "C", "C", "C", "C", "C", "C", "C", "C", "C", "C", "C", "C", "C", "C", "C", "C", "C", "C", "C", "C", "C", "C", "C", "C", "C", "C", "C", "C", "C", "C", "C", "C", "C", "C", "C", "C", "C", "C", "C", "C", "C", "C", "C", "C", "C", "C", "C", "C", "C", "C", "C", "C", "C", "C", "C", "C", "C", "C", "C", "C", "C", "C", "C", "C", "C", "C", "Na", "Na", "Na", "Na", "Na", "Na", "Na", "Na", "Na", "Na", "Na", "Na", "Na", "Na", "Na", "Na", "Na"], "cartesian_positions_angstrom": [[-4.553, 0.305, -10.508], [-3.628, 3.99, -10.521], [-8.749, 6.154, -10.462], [-6.444, 3.489, -10.537], [-1.442, 2.071, -10.465], [-6.3, 5.09, -8.542], [-6.3, 0.731, -8.481], [-5.037, 2.911, -8.466], [-2.54, 2.904, -8.463], [-1.28, 0.703, -8.459], [-7.564, 2.907, -8.413], [-1.267, 5.068, -8.327], [-3.779, 5.093, -8.351], [-3.787, 0.732, -8.264], [-5.046, 1.458, -8.088], [-2.52, 5.81, -8.008], [-1.271, 3.619, -8.04], [-7.555, 5.814, -8.086], [-6.298, 3.636, -8.069], [-5.045, 5.814, -8.079], [-7.563, 1.452, -8.068], [-2.522, 1.454, -7.995], [-3.789, 3.637, -8.042], [-6.297, 3.638, -6.436], [-7.553, 5.818, -6.422], [-7.555, 1.457, -6.421], [-3.782, 3.64, -6.409], [-5.03, 5.824, -6.393], [-2.512, 1.462, -6.393], [-1.26, 3.638, -6.395], [-5.033, 1.455, -6.394], [-2.509, 5.82, -6.379], [-3.778, 2.185, -5.917], [-5.04, 4.364, -5.932], [-6.295, 2.189, -5.94], [-2.52, 4.363, -5.91], [-5.034, 0.008, -5.929], [-2.513, 0.006, -5.903], [-7.552, 4.364, -5.932], [-1.252, 6.547, -5.921], [-1.255, 2.186, -5.915], [-5.038, 4.366, -4.372], [-3.778, 2.186, -4.364], [-2.517, 0.003, -4.356], [-7.552, 4.365, -4.371], [-6.294, 6.546, -4.366], [-6.295, 2.185, -4.373], [-7.548, 0.002, -4.365], [-1.256, 2.184, -4.364], [-2.516, 4.361, -4.359], [-5.037, 2.912, -3.86], [-6.295, 5.091, -3.86], [-6.294, 0.732, -3.859], [-2.516, 2.908, -3.854], [-3.778, 5.089, -3.855], [-3.778, 0.733, -3.857], [-7.553, 2.912, -3.86], [-1.256, 5.089, -3.856], [-1.254, 0.73, -3.855], [-5.036, 2.907, -2.313], [-6.294, 5.088, -2.313], [-6.294, 0.727, -2.313], [-2.518, 2.907, -2.313], [-3.777, 5.088, -2.313], [-3.777, 0.727, -2.313], [-7.553, 2.907, -2.313], [-1.259, 5.088, -2.313], [-1.259, 0.727, -2.313], [-3.777, 3.634, -1.799], [-5.036, 5.814, -1.799], [-5.036, 1.454, -1.799], [-1.259, 3.634, -1.799], [-2.518, 5.814, -1.799], [-2.518, 1.454, -1.799], [-6.294, 3.634, -1.799], [-7.553, 5.814, -1.799], [-7.553, 1.454, -1.799], [-3.777, 3.634, -0.257], [-5.036, 5.814, -0.257], [-5.036, 1.454, -0.257], [-1.259, 3.634, -0.257], [-2.518, 5.814, -0.257], [-2.518, 1.454, -0.257], [-6.294, 3.634, -0.257], [-7.553, 5.814, -0.257], [-7.553, 1.454, -0.257], [-2.518, 4.361, 0.257], [-3.777, 6.541, 0.257], [-3.777, 2.18, 0.257], [-7.553, 4.361, 0.257], [-1.259, 6.541, 0.257], [-1.259, 2.18, 0.257], [-5.036, 4.361, 0.257], [-6.294, 6.541, 0.257], [-6.294, 2.18, 0.257], [-2.518, 4.361, 1.799], [-3.777, 6.541, 1.799], [-3.777, 2.18, 1.799], [-7.553, 4.361, 1.799], [-1.259, 6.541, 1.799], [-1.259, 2.18, 1.799], [-5.036, 4.361, 1.799], [-6.294, 6.541, 1.799], [-6.294, 2.18, 1.799], [-1.259, 5.088, 2.313], [-1.259, 0.727, 2.313], [-2.518, 2.907, 2.313], [-6.294, 5.088, 2.313], [-6.294, 0.727, 2.313], [-7.553, 2.907, 2.313], [-3.777, 5.088, 2.313], [-3.777, 0.727, 2.313], [-5.036, 2.907, 2.313], [-1.257, 5.087, 3.854], [-1.256, 0.722, 3.859], [-2.518, 2.903, 3.86], [-6.291, 5.092, 3.854], [-6.293, 0.724, 3.856], [-7.551, 2.906, 3.856], [-3.77, 5.086, 3.856], [-3.776, 0.726, 3.856], [-5.031, 2.906, 3.856], [-5.035, 1.454, 4.364], [-5.028, 5.813, 4.363], [-1.259, 3.634, 4.365], [-2.514, 5.809, 4.37], [-7.554, 5.812, 4.363], [-3.773, 3.634, 4.369], [-2.516, 1.448, 4.371], [-7.552, 1.453, 4.367], [-6.291, 3.635, 4.359], [-5.031, 1.454, 5.919], [-2.514, 5.818, 5.93], [-2.512, 1.45, 5.931], [-1.256, 3.635, 5.924], [-7.552, 5.816, 5.913], [-7.552, 1.456, 5.92], [-5.032, 5.816, 5.917], [-3.769, 3.635, 5.929], [-6.293, 3.636, 5.912], [-6.298, 6.539, 6.378], [-2.508, 4.364, 6.411], [-6.29, 2.182, 6.401], [-5.036, 4.363, 6.395], [-2.515, -0.004, 6.426], [-3.771, 2.176, 6.429], [-7.55, 0.004, 6.411], [-1.256, 2.186, 6.42], [-7.552, 4.359, 6.411], [-3.772, 2.181, 8.046], [-3.771, 6.541, 8.068], [-1.25, 6.551, 8.032], [-5.032, 4.365, 8.033], [-6.282, 2.192, 8.048], [-7.552, 4.357, 8.042], [-1.256, 2.176, 8.055], [-2.507, 4.365, 8.088], [-6.283, 6.547, 8.075], [-6.273, 0.736, 8.279], [-6.293, 5.101, 8.294], [-3.773, 5.082, 8.376], [-3.771, 0.725, 8.506], [-2.516, 2.905, 8.396], [-5.027, 2.914, 8.472], [-1.238, 5.111, 8.514], [-7.547, 2.899, 8.484], [-1.251, 0.728, 8.456], [-1.439, 3.574, 10.491], [-6.162, 4.073, 10.466], [-3.976, 2.08, 10.542], [-3.658, 6.164, 10.531], [-7.153, 0.596, 10.516], [-3.962, 4.418, 13.574], [-7.769, 4.466, 13.655], [-1.478, 1.216, 13.594], [-5.257, 1.15, 13.654], [-2.752, 2.745, 16.636], [-6.536, 2.755, 16.667], [-1.529, 6.036, 16.665], [-5.303, 6.04, 16.628], [-1.518, 1.079, 19.653], [-5.302, 1.147, 19.698], [-7.789, 4.36, 19.704], [-4.047, 4.417, 19.563]]}}, {"contact_face": "(110)", "contact_strains_percent": [3.3, -1.6], "area_angstrom2": 38.4, "formula": "C126Na15", "electron_barrier_eV": 3.38, "hole_barrier_eV": 1.92, "interface_energy_J_per_m2": 4.74, "k_mesh": [6, 4, 1], "largest_force_eV_per_angstrom": 0.195, "relaxation_settled": true, "thickest_mixed_layer_angstrom": 0.0, "contact_atoms": 15, "contact_atoms_over_3.6_angstrom_from_the_semiconductors": 9, "structure_from_the_learned_potential": {"lattice_angstrom": [[0.0, 4.361, 0.0], [-8.812, -2.18, 0.0], [4.239, -0.072, 33.847]], "species": ["Na", "Na", "Na", "Na", "Na", "Na", "C", "C", "C", "C", "C", "C", "C", "C", "C", "C", "C", "C", "C", "C", "C", "C", "C", "C", "C", "C", "C", "C", "C", "C", "C", "C", "C", "C", "C", "C", "C", "C", "C", "C", "C", "C", "C", "C", "C", "C", "C", "C", "C", "C", "C", "C", "C", "C", "C", "C", "C", "C", "C", "C", "C", "C", "C", "C", "C", "C", "C", "C", "C", "C", "C", "C", "C", "C", "C", "C", "C", "C", "C", "C", "C", "C", "C", "C", "C", "C", "C", "C", "C", "C", "C", "C", "C", "C", "C", "C", "C", "C", "C", "C", "C", "C", "C", "C", "C", "C", "C", "C", "C", "C", "C", "C", "C", "C", "C", "C", "C", "C", "C", "C", "C", "C", "C", "C", "C", "C", "C", "C", "C", "C", "C", "C", "Na", "Na", "Na", "Na", "Na", "Na", "Na", "Na", "Na"], "cartesian_positions_angstrom": [[-6.499, 1.859, -13.99], [-3.55, -0.274, -13.974], [-0.61, 1.882, -13.952], [-0.614, 4.07, -10.676], [-6.456, -0.501, -10.657], [-3.674, 2.064, -10.631], [-5.04, 2.92, -8.536], [-7.558, -1.451, -8.496], [-2.51, 2.908, -8.491], [-8.801, 0.738, -8.47], [-1.27, 0.736, -8.471], [-3.771, 0.734, -8.44], [-6.301, 0.738, -8.454], [-7.55, 1.462, -8.325], [-2.518, 1.458, -8.304], [-3.773, -0.727, -8.106], [-0.003, 1.46, -8.103], [-5.038, 1.47, -8.104], [-1.258, 3.639, -8.087], [-6.298, -0.724, -8.09], [-6.298, -0.723, -6.429], [-8.813, -0.725, -6.424], [-3.774, -0.723, -6.424], [-1.257, 3.636, -6.424], [-5.038, 1.454, -6.422], [-7.552, 1.456, -6.292], [-2.521, 1.454, -6.294], [-5.036, 0.001, -5.94], [-7.556, 0.008, -5.938], [-2.518, 0.005, -5.935], [-8.806, 2.179, -5.935], [-1.265, 2.178, -5.934], [-6.3, 2.181, -5.937], [-3.775, 2.18, -5.938], [-5.035, 0.003, -4.373], [-1.252, 2.182, -4.357], [-7.553, -0.002, -4.362], [-2.519, -0.006, -4.359], [-6.292, 2.182, -4.361], [-3.78, 2.184, -4.36], [-0.004, 0.006, -4.357], [-5.037, 2.912, -3.858], [-2.516, 2.904, -3.856], [-3.776, 0.729, -3.859], [-8.808, 0.73, -3.855], [-1.263, 0.727, -3.855], [-6.294, 0.726, -3.859], [-7.552, -1.452, -3.856], [-5.036, 2.907, -2.313], [-2.518, 2.907, -2.313], [-3.777, 0.727, -2.313], [-8.812, 0.727, -2.313], [-1.259, 0.727, -2.313], [-6.294, 0.727, -2.313], [-7.553, -1.454, -2.313], [-3.777, -0.727, -1.799], [-1.259, 3.634, -1.799], [-2.518, 1.454, -1.799], [-7.553, 1.454, -1.799], [0.0, 1.454, -1.799], [-5.036, 1.454, -1.799], [-6.294, -0.727, -1.799], [-3.777, -0.727, -0.257], [-1.259, 3.634, -0.257], [-2.518, 1.454, -0.257], [-7.553, 1.454, -0.257], [0.0, 1.454, -0.257], [-5.036, 1.454, -0.257], [-6.294, -0.727, -0.257], [-2.518, 0.0, 0.257], [0.0, 4.361, 0.257], [-1.259, 2.18, 0.257], [-6.294, 2.18, 0.257], [-7.553, 0.0, 0.257], [-3.777, 2.18, 0.257], [-5.036, 0.0, 0.257], [-2.518, 0.0, 1.799], [0.0, 4.361, 1.799], [-1.259, 2.18, 1.799], [-6.294, 2.18, 1.799], [-7.553, 0.0, 1.799], [-3.777, 2.18, 1.799], [-5.036, 0.0, 1.799], [-1.259, 0.727, 2.313], [-7.553, -1.454, 2.313], [-8.812, 0.727, 2.313], [-5.036, 2.907, 2.313], [-6.294, 0.727, 2.313], [-2.518, 2.907, 2.313], [-3.777, 0.727, 2.313], [-1.263, 0.727, 3.854], [-7.552, -1.455, 3.854], [-8.817, 0.726, 3.859], [-5.037, 2.904, 3.86], [-6.296, 0.729, 3.855], [-2.522, 2.907, 3.858], [-3.78, 0.721, 3.858], [-2.525, 1.45, 4.36], [-5.034, 1.448, 4.364], [-8.81, -0.733, 4.357], [-6.295, -0.721, 4.359], [-1.264, 3.64, 4.359], [-7.558, 1.451, 4.361], [-3.779, -0.73, 4.376], [-6.302, -0.734, 5.934], [-5.047, 1.449, 5.938], [-1.26, 3.625, 5.936], [-0.011, 1.455, 5.933], [-2.516, 1.454, 5.938], [-7.552, 1.456, 5.936], [-3.785, -0.731, 5.943], [-1.263, 2.178, 6.297], [-6.296, 2.179, 6.299], [-5.047, -0.004, 6.432], [-3.784, 2.175, 6.428], [-8.815, 2.181, 6.429], [-7.56, -0.002, 6.43], [-2.52, -0.005, 6.433], [-7.568, -0.003, 8.081], [-2.522, -0.001, 8.084], [-0.006, 4.361, 8.092], [-3.786, 2.163, 8.097], [-5.05, -0.004, 8.102], [-6.305, 2.177, 8.309], [-1.27, 2.177, 8.322], [-5.052, 2.9, 8.446], [-2.522, 2.898, 8.452], [-7.552, -1.46, 8.469], [-0.022, 2.904, 8.47], [-1.263, 0.73, 8.482], [-6.312, 0.726, 8.498], [-3.782, 0.711, 8.527], [-5.085, 1.59, 10.628], [-2.29, -0.214, 10.654], [-8.053, -0.32, 10.682], [-8.086, 1.826, 13.929], [-2.192, 1.838, 13.947], [-5.146, -0.391, 13.962], [-8.101, -0.362, 16.902], [-5.166, 1.805, 16.922], [-2.227, -0.37, 16.901]]}, "structure_relaxed_in_r2scan": {"lattice_angstrom": [[0.0, 4.361, 0.0], [-8.812, -2.18, 0.0], [4.261, -0.072, 33.354]], "species": ["Na", "Na", "Na", "Na", "Na", "Na", "C", "C", "C", "C", "C", "C", "C", "C", "C", "C", "C", "C", "C", "C", "C", "C", "C", "C", "C", "C", "C", "C", "C", "C", "C", "C", "C", "C", "C", "C", "C", "C", "C", "C", "C", "C", "C", "C", "C", "C", "C", "C", "C", "C", "C", "C", "C", "C", "C", "C", "C", "C", "C", "C", "C", "C", "C", "C", "C", "C", "C", "C", "C", "C", "C", "C", "C", "C", "C", "C", "C", "C", "C", "C", "C", "C", "C", "C", "C", "C", "C", "C", "C", "C", "C", "C", "C", "C", "C", "C", "C", "C", "C", "C", "C", "C", "C", "C", "C", "C", "C", "C", "C", "C", "C", "C", "C", "C", "C", "C", "C", "C", "C", "C", "C", "C", "C", "C", "C", "C", "C", "C", "C", "C", "C", "C", "Na", "Na", "Na", "Na", "Na", "Na", "Na", "Na", "Na"], "cartesian_positions_angstrom": [[-6.484, 1.86, -13.601], [-3.543, -0.279, -13.583], [-0.61, 1.883, -13.556], [-0.572, 4.071, -10.49], [-6.427, -0.523, -10.543], [-3.624, 2.089, -10.521], [-5.038, 2.939, -8.528], [-7.57, -1.426, -8.524], [-2.504, 2.942, -8.515], [-8.812, 0.744, -8.34], [-1.26, 0.749, -8.348], [-3.774, 0.744, -8.329], [-6.294, 0.751, -8.34], [-7.551, 1.48, -8.152], [-2.515, 1.481, -8.131], [-3.774, -0.716, -8.054], [-0.001, 1.474, -8.024], [-5.035, 1.485, -8.088], [-1.261, 3.654, -8.024], [-6.301, -0.716, -8.047], [-6.298, -0.729, -6.428], [-8.814, -0.728, -6.404], [-3.776, -0.73, -6.427], [-1.258, 3.642, -6.402], [-5.038, 1.456, -6.398], [-7.554, 1.447, -6.388], [-2.522, 1.454, -6.391], [-5.036, -0.002, -5.926], [-7.555, -0.002, -5.925], [-2.523, 0.002, -5.922], [-8.812, 2.178, -5.916], [-1.258, 2.183, -5.92], [-6.298, 2.178, -5.929], [-3.778, 2.179, -5.929], [-5.038, -0.001, -4.366], [-1.261, 2.182, -4.364], [-7.554, 0.001, -4.367], [-2.518, 0.003, -4.364], [-6.296, 2.181, -4.364], [-3.776, 2.181, -4.366], [0.0, 0.001, -4.36], [-5.035, 2.905, -3.858], [-2.518, 2.909, -3.856], [-3.778, 0.728, -3.859], [-8.812, 0.728, -3.856], [-1.26, 0.73, -3.855], [-6.297, 0.727, -3.858], [-7.554, -1.452, -3.856], [-5.036, 2.907, -2.313], [-2.518, 2.907, -2.313], [-3.777, 0.727, -2.313], [-8.812, 0.727, -2.313], [-1.259, 0.727, -2.313], [-6.294, 0.727, -2.313], [-7.553, -1.454, -2.313], [-3.777, -0.727, -1.799], [-1.259, 3.634, -1.799], [-2.518, 1.454, -1.799], [-7.553, 1.454, -1.799], [0.0, 1.454, -1.799], [-5.036, 1.454, -1.799], [-6.294, -0.727, -1.799], [-3.777, -0.727, -0.257], [-1.259, 3.634, -0.257], [-2.518, 1.454, -0.257], [-7.553, 1.454, -0.257], [0.0, 1.454, -0.257], [-5.036, 1.454, -0.257], [-6.294, -0.727, -0.257], [-2.518, 0.0, 0.257], [0.0, 4.361, 0.257], [-1.259, 2.18, 0.257], [-6.294, 2.18, 0.257], [-7.553, 0.0, 0.257], [-3.777, 2.18, 0.257], [-5.036, 0.0, 0.257], [-2.518, 0.0, 1.799], [0.0, 4.361, 1.799], [-1.259, 2.18, 1.799], [-6.294, 2.18, 1.799], [-7.553, 0.0, 1.799], [-3.777, 2.18, 1.799], [-5.036, 0.0, 1.799], [-1.259, 0.727, 2.313], [-7.553, -1.454, 2.313], [-8.812, 0.727, 2.313], [-5.036, 2.907, 2.313], [-6.294, 0.727, 2.313], [-2.518, 2.907, 2.313], [-3.777, 0.727, 2.313], [-1.255, 0.73, 3.855], [-7.551, -1.451, 3.857], [-8.808, 0.731, 3.856], [-5.034, 2.912, 3.86], [-6.292, 0.728, 3.856], [-2.514, 2.911, 3.858], [-3.774, 0.734, 3.858], [-2.512, 1.457, 4.366], [-5.036, 1.457, 4.367], [-8.811, -0.721, 4.365], [-6.294, -0.725, 4.372], [-1.256, 3.637, 4.367], [-7.547, 1.457, 4.368], [-3.773, -0.719, 4.367], [-6.292, -0.73, 5.931], [-5.033, 1.453, 5.928], [-1.256, 3.634, 5.925], [-0.0, 1.455, 5.922], [-2.518, 1.454, 5.93], [-7.554, 1.454, 5.923], [-3.776, -0.726, 5.926], [-1.262, 2.184, 6.395], [-6.288, 2.18, 6.409], [-5.036, 0.001, 6.429], [-3.777, 2.178, 6.404], [-8.809, 2.18, 6.405], [-7.556, -0.004, 6.409], [-2.513, -0.001, 6.428], [-7.56, -0.013, 8.035], [-2.516, -0.009, 8.062], [-0.002, 4.35, 8.017], [-3.78, 2.154, 8.056], [-5.043, -0.011, 8.072], [-6.302, 2.155, 8.129], [-1.264, 2.16, 8.147], [-5.04, 2.892, 8.327], [-2.524, 2.887, 8.35], [-7.557, -1.47, 8.351], [-0.007, 2.902, 8.353], [-1.246, 0.705, 8.503], [-6.313, 0.693, 8.536], [-3.778, 0.704, 8.523], [-5.116, 1.569, 10.513], [-2.317, -0.196, 10.547], [-8.082, -0.319, 10.502], [-8.106, 1.821, 13.556], [-2.228, 1.832, 13.573], [-5.17, -0.389, 13.581], [-8.103, -0.364, 16.672], [-5.166, 1.81, 16.697], [-2.229, -0.369, 16.671]]}}, {"contact_face": "(310)", "contact_strains_percent": [3.3, -5.7], "area_angstrom2": 27.4, "formula": "C90Na12", "electron_barrier_eV": 3.68, "hole_barrier_eV": 1.61, "interface_energy_J_per_m2": 4.64, "k_mesh": [6, 4, 1], "largest_force_eV_per_angstrom": 0.127, "relaxation_settled": true, "thickest_mixed_layer_angstrom": 0.0, "contact_atoms": 12, "contact_atoms_over_3.6_angstrom_from_the_semiconductors": 6, "structure_from_the_learned_potential": {"lattice_angstrom": [[0.0, 4.361, 0.0], [-6.294, -2.18, 0.0], [-0.556, -2.239, 33.718]], "species": ["Na", "Na", "Na", "Na", "C", "C", "C", "C", "C", "C", "C", "C", "C", "C", "C", "C", "C", "C", "C", "C", "C", "C", "C", "C", "C", "C", "C", "C", "C", "C", "C", "C", "C", "C", "C", "C", "C", "C", "C", "C", "C", "C", "C", "C", "C", "C", "C", "C", "C", "C", "C", "C", "C", "C", "C", "C", "C", "C", "C", "C", "C", "C", "C", "C", "C", "C", "C", "C", "C", "C", "C", "C", "C", "C", "C", "C", "C", "C", "C", "C", "C", "C", "C", "C", "C", "C", "C", "C", "C", "C", "C", "C", "C", "C", "Na", "Na", "Na", "Na", "Na", "Na", "Na", "Na"], "cartesian_positions_angstrom": [[-5.318, -0.257, -13.77], [-2.822, -0.156, -10.629], [-0.942, 2.022, -10.568], [-5.056, 1.837, -10.594], [-1.256, 0.713, -8.503], [-6.286, 0.73, -8.49], [-2.521, 2.894, -8.489], [-3.778, 0.721, -8.479], [-5.025, -1.45, -8.422], [-3.773, -0.733, -8.284], [-1.26, 3.63, -8.098], [-6.29, -0.725, -8.088], [-2.518, 1.44, -8.09], [-5.029, 1.445, -8.062], [-2.517, 1.454, -6.421], [-6.296, -0.731, -6.416], [-5.035, 1.45, -6.416], [-1.266, 3.629, -6.424], [-3.775, -0.731, -6.286], [-0.004, -0.007, -5.935], [-1.259, 2.178, -5.937], [-5.03, -0.007, -5.93], [-3.776, 2.181, -5.93], [-2.524, -0.004, -5.936], [-0.001, 4.359, -4.37], [-1.259, 2.181, -4.371], [-3.776, 2.173, -4.358], [-5.038, 0.001, -4.358], [-2.51, 0.001, -4.359], [-5.038, -1.457, -3.858], [-2.517, 2.903, -3.857], [-3.774, 0.723, -3.854], [-0.002, 2.907, -3.858], [-1.255, 0.73, -3.858], [-5.036, -1.454, -2.313], [-2.518, 2.907, -2.313], [-3.777, 0.727, -2.313], [0.0, 2.907, -2.313], [-1.259, 0.727, -2.313], [-3.777, -0.727, -1.799], [-1.259, 3.634, -1.799], [-2.518, 1.454, -1.799], [-5.036, 1.454, -1.799], [0.0, 1.454, -1.799], [-3.777, -0.727, -0.257], [-1.259, 3.634, -0.257], [-2.518, 1.454, -0.257], [-5.036, 1.454, -0.257], [0.0, 1.454, -0.257], [-2.518, 0.0, 0.257], [0.0, 4.361, 0.257], [-1.259, 2.18, 0.257], [-3.777, 2.18, 0.257], [-5.036, 0.0, 0.257], [-2.518, 0.0, 1.799], [0.0, 4.361, 1.799], [-1.259, 2.18, 1.799], [-3.777, 2.18, 1.799], [-5.036, 0.0, 1.799], [-1.259, 0.727, 2.313], [-5.036, -1.454, 2.313], [0.0, 2.907, 2.313], [-2.518, 2.907, 2.313], [-3.777, 0.727, 2.313], [-1.265, 0.726, 3.854], [-5.036, -1.45, 3.85], [-0.007, 2.906, 3.854], [-2.526, 2.904, 3.857], [-3.78, 0.726, 3.863], [-5.042, 1.46, 4.357], [-0.006, 1.45, 4.355], [-1.268, 3.632, 4.366], [-3.779, -0.73, 4.357], [-2.519, 1.454, 4.371], [-5.045, 1.445, 5.931], [-6.293, -0.722, 5.93], [-3.79, -0.725, 5.926], [-1.26, 3.642, 5.934], [-2.522, 1.457, 5.934], [-5.039, 0.002, 6.282], [-6.294, 2.184, 6.425], [-3.786, 2.18, 6.415], [-2.53, 0.001, 6.423], [-1.26, 2.186, 6.43], [-1.268, 2.179, 8.08], [-0.01, 4.372, 8.076], [-3.79, 2.196, 8.073], [-2.534, 0.002, 8.087], [-5.049, 0.01, 8.289], [-3.797, 0.741, 8.45], [-0.009, 2.909, 8.472], [-5.045, -1.438, 8.477], [-1.272, 0.724, 8.486], [-2.528, 2.912, 8.496], [-3.566, -0.429, 10.571], [-5.725, 1.864, 10.63], [-1.496, 1.927, 10.62], [-5.346, -0.291, 13.805], [-1.839, -0.293, 14.262], [-4.196, 1.885, 16.495], [-0.741, 1.872, 17.261], [-3.102, -0.298, 19.511]]}, "structure_relaxed_in_r2scan": {"lattice_angstrom": [[0.0, 4.361, 0.0], [-6.294, -2.18, 0.0], [-0.516, -2.142, 32.981]], "species": ["Na", "Na", "Na", "Na", "C", "C", "C", "C", "C", "C", "C", "C", "C", "C", "C", "C", "C", "C", "C", "C", "C", "C", "C", "C", "C", "C", "C", "C", "C", "C", "C", "C", "C", "C", "C", "C", "C", "C", "C", "C", "C", "C", "C", "C", "C", "C", "C", "C", "C", "C", "C", "C", "C", "C", "C", "C", "C", "C", "C", "C", "C", "C", "C", "C", "C", "C", "C", "C", "C", "C", "C", "C", "C", "C", "C", "C", "C", "C", "C", "C", "C", "C", "C", "C", "C", "C", "C", "C", "C", "C", "C", "C", "C", "C", "Na", "Na", "Na", "Na", "Na", "Na", "Na", "Na"], "cartesian_positions_angstrom": [[-5.342, -0.326, -13.428], [-2.868, -0.15, -10.563], [-0.997, 2.045, -10.46], [-5.081, 1.858, -10.509], [-1.244, 0.715, -8.435], [-6.276, 0.737, -8.445], [-2.505, 2.904, -8.456], [-3.775, 0.746, -8.461], [-5.024, -1.441, -8.318], [-3.765, -0.717, -8.114], [-1.249, 3.633, -8.039], [-6.287, -0.716, -8.044], [-2.508, 1.452, -8.053], [-5.028, 1.46, -8.019], [-2.515, 1.45, -6.424], [-6.3, -0.726, -6.403], [-5.038, 1.456, -6.406], [-1.26, 3.629, -6.42], [-3.779, -0.728, -6.404], [-0.004, -0.0, -5.916], [-1.262, 2.18, -5.921], [-5.039, 0.0, -5.921], [-3.777, 2.18, -5.926], [-2.516, -0.001, -5.932], [-0.003, 4.362, -4.364], [-1.261, 2.178, -4.366], [-3.776, 2.182, -4.366], [-5.035, -0.002, -4.363], [-2.521, -0.002, -4.369], [-5.036, -1.454, -3.856], [-2.519, 2.907, -3.857], [-3.777, 0.726, -3.859], [-0.001, 2.907, -3.857], [-1.262, 0.725, -3.857], [-5.036, -1.454, -2.313], [-2.518, 2.907, -2.313], [-3.777, 0.727, -2.313], [0.0, 2.907, -2.313], [-1.259, 0.727, -2.313], [-3.777, -0.727, -1.799], [-1.259, 3.634, -1.799], [-2.518, 1.454, -1.799], [-5.036, 1.454, -1.799], [0.0, 1.454, -1.799], [-3.777, -0.727, -0.257], [-1.259, 3.634, -0.257], [-2.518, 1.454, -0.257], [-5.036, 1.454, -0.257], [0.0, 1.454, -0.257], [-2.518, 0.0, 0.257], [0.0, 4.361, 0.257], [-1.259, 2.18, 0.257], [-3.777, 2.18, 0.257], [-5.036, 0.0, 0.257], [-2.518, 0.0, 1.799], [0.0, 4.361, 1.799], [-1.259, 2.18, 1.799], [-3.777, 2.18, 1.799], [-5.036, 0.0, 1.799], [-1.259, 0.727, 2.313], [-5.036, -1.454, 2.313], [0.0, 2.907, 2.313], [-2.518, 2.907, 2.313], [-3.777, 0.727, 2.313], [-1.255, 0.726, 3.859], [-5.036, -1.456, 3.857], [-0.001, 2.906, 3.858], [-2.517, 2.907, 3.857], [-3.774, 0.726, 3.854], [-5.036, 1.451, 4.364], [0.002, 1.453, 4.37], [-1.258, 3.633, 4.371], [-3.777, -0.726, 4.362], [-2.514, 1.452, 4.365], [-5.032, 1.449, 5.918], [-6.292, -0.73, 5.933], [-3.776, -0.729, 5.914], [-1.256, 3.631, 5.936], [-2.516, 1.451, 5.921], [-5.03, -0.002, 6.409], [-6.288, 2.176, 6.424], [-3.775, 2.18, 6.4], [-2.522, -0.002, 6.407], [-1.258, 2.177, 6.424], [-1.252, 2.173, 8.078], [0.006, 4.354, 8.073], [-3.77, 2.185, 8.01], [-2.51, -0.007, 8.064], [-5.03, -0.005, 8.046], [-3.771, 0.74, 8.331], [0.007, 2.894, 8.452], [-5.024, -1.454, 8.442], [-1.252, 0.714, 8.456], [-2.514, 2.9, 8.448], [-3.697, -0.431, 10.434], [-5.858, 1.915, 10.562], [-1.563, 1.939, 10.579], [-5.486, -0.239, 13.456], [-2.02, -0.237, 13.866], [-4.241, 1.923, 16.193], [-0.802, 1.916, 16.853], [-3.04, -0.263, 19.14]]}}, {"contact_face": "(100)", "contact_strains_percent": [3.3, -0.6], "area_angstrom2": 54.9, "formula": "C180Na20", "electron_barrier_eV": 3.61, "hole_barrier_eV": 1.69, "interface_energy_J_per_m2": 4.7, "rough_electron_barriers_at_the_semiconductors_upper_and_lower_faces_from_the_field_in_its_middle_eV": [3.5, 3.72], "k_mesh": [6, 2, 1], "largest_force_eV_per_angstrom": 0.174, "relaxation_settled": true, "thickest_mixed_layer_angstrom": 0.0, "contact_atoms": 20, "contact_atoms_over_3.6_angstrom_from_the_semiconductors": 9, "structure_from_the_learned_potential": {"lattice_angstrom": [[0.0, 4.361, 0.0], [-12.589, 0.0, 0.0], [-2.169, -0.249, 32.11]], "species": ["Na", "Na", "Na", "Na", "Na", "Na", "C", "C", "C", "C", "C", "C", "C", "C", "C", "C", "C", "C", "C", "C", "C", "C", "C", "C", "C", "C", "C", "C", "C", "C", "C", "C", "C", "C", "C", "C", "C", "C", "C", "C", "C", "C", "C", "C", "C", "C", "C", "C", "C", "C", "C", "C", "C", "C", "C", "C", "C", "C", "C", "C", "C", "C", "C", "C", "C", "C", "C", "C", "C", "C", "C", "C", "C", "C", "C", "C", "C", "C", "C", "C", "C", "C", "C", "C", "C", "C", "C", "C", "C", "C", "C", "C", "C", "C", "C", "C", "C", "C", "C", "C", "C", "C", "C", "C", "C", "C", "C", "C", "C", "C", "C", "C", "C", "C", "C", "C", "C", "C", "C", "C", "C", "C", "C", "C", "C", "C", "C", "C", "C", "C", "C", "C", "C", "C", "C", "C", "C", "C", "C", "C", "C", "C", "C", "C", "C", "C", "C", "C", "C", "C", "C", "C", "C", "C", "C", "C", "C", "C", "C", "C", "C", "C", "C", "C", "C", "C", "C", "C", "C", "C", "C", "C", "C", "C", "C", "C", "C", "C", "C", "C", "C", "C", "C", "C", "C", "C", "Na", "Na", "Na", "Na", "Na", "Na", "Na", "Na", "Na", "Na", "Na", "Na", "Na", "Na"], "cartesian_positions_angstrom": [[-3.25, 1.828, -10.628], [-9.549, 4.016, -10.62], [-7.434, 1.72, -10.601], [-1.146, 3.896, -10.596], [-11.642, 1.886, -10.591], [-5.344, 4.068, -10.583], [-0.007, 2.91, -8.501], [-6.298, 0.736, -8.493], [-1.264, 0.736, -8.477], [-10.084, 2.9, -8.475], [-3.782, 0.716, -8.473], [-2.522, 2.913, -8.478], [-8.821, 0.732, -8.477], [-7.559, 2.918, -8.473], [-11.325, 0.723, -8.457], [-5.031, 2.903, -8.457], [-3.778, 3.629, -8.295], [-10.075, 1.452, -8.294], [-0.0, 1.461, -8.092], [-6.294, 3.642, -8.09], [-11.338, 3.628, -8.082], [-1.263, 3.639, -8.079], [-2.525, 1.453, -8.083], [-8.822, 3.632, -8.083], [-5.034, 1.448, -8.08], [-7.562, 1.461, -8.078], [-1.265, 3.641, -6.425], [-11.332, 3.634, -6.418], [-2.522, 1.461, -6.423], [-12.591, 1.453, -6.421], [-8.826, 3.642, -6.423], [-7.556, 1.45, -6.424], [-5.045, 1.456, -6.416], [-6.293, 3.637, -6.417], [-10.072, 1.46, -6.29], [-3.779, 3.633, -6.29], [-0.002, 4.361, -5.931], [-2.529, 4.365, -5.934], [-1.262, 2.185, -5.937], [-11.33, 2.178, -5.929], [-10.081, 0.011, -5.928], [-7.56, 4.357, -5.936], [-3.784, 2.183, -5.932], [-6.302, 2.184, -5.93], [-5.03, 0.0, -5.929], [-8.816, 2.184, -5.932], [-6.296, 2.181, -4.367], [-1.262, 2.185, -4.371], [-0.003, 4.361, -4.368], [-7.556, 4.364, -4.372], [-11.335, 2.183, -4.356], [-2.513, 0.006, -4.36], [-3.78, 2.176, -4.357], [-10.074, 4.358, -4.354], [-8.81, 2.185, -4.356], [-5.044, 0.003, -4.357], [-3.779, 0.724, -3.852], [-5.04, 2.909, -3.854], [-1.257, 0.732, -3.856], [-2.521, 2.91, -3.856], [-11.336, 0.727, -3.854], [-0.003, 2.909, -3.855], [-8.814, 0.727, -3.855], [-10.074, 2.907, -3.851], [-6.3, 0.728, -3.855], [-7.552, 2.912, -3.857], [-3.777, 0.727, -2.313], [-5.036, 2.907, -2.313], [-1.259, 0.727, -2.313], [-2.518, 2.907, -2.313], [-11.33, 0.727, -2.313], [0.0, 2.907, -2.313], [-8.812, 0.727, -2.313], [-10.071, 2.907, -2.313], [-6.294, 0.727, -2.313], [-7.553, 2.907, -2.313], [-2.518, 1.454, -1.799], [-3.777, 3.634, -1.799], [0.0, 1.454, -1.799], [-1.259, 3.634, -1.799], [-10.071, 1.454, -1.799], [-11.33, 3.634, -1.799], [-7.553, 1.454, -1.799], [-8.812, 3.634, -1.799], [-5.036, 1.454, -1.799], [-6.294, 3.634, -1.799], [-2.518, 1.454, -0.257], [-3.777, 3.634, -0.257], [0.0, 1.454, -0.257], [-1.259, 3.634, -0.257], [-10.071, 1.454, -0.257], [-11.33, 3.634, -0.257], [-7.553, 1.454, -0.257], [-8.812, 3.634, -0.257], [-5.036, 1.454, -0.257], [-6.294, 3.634, -0.257], [-1.259, 2.18, 0.257], [-2.518, 4.361, 0.257], [-11.33, 2.18, 0.257], [0.0, 4.361, 0.257], [-8.812, 2.18, 0.257], [-10.071, 4.361, 0.257], [-6.294, 2.18, 0.257], [-7.553, 4.361, 0.257], [-3.777, 2.18, 0.257], [-5.036, 4.361, 0.257], [-1.259, 2.18, 1.799], [-2.518, 4.361, 1.799], [-11.33, 2.18, 1.799], [0.0, 4.361, 1.799], [-8.812, 2.18, 1.799], [-10.071, 4.361, 1.799], [-6.294, 2.18, 1.799], [-7.553, 4.361, 1.799], [-3.777, 2.18, 1.799], [-5.036, 4.361, 1.799], [0.0, 2.907, 2.313], [-1.259, 0.727, 2.313], [-10.071, 2.907, 2.313], [-11.33, 0.727, 2.313], [-7.553, 2.907, 2.313], [-8.812, 0.727, 2.313], [-5.036, 2.907, 2.313], [-6.294, 0.727, 2.313], [-2.518, 2.907, 2.313], [-3.777, 0.727, 2.313], [-0.003, 2.909, 3.855], [-1.265, 0.732, 3.854], [-10.07, 2.908, 3.856], [-11.333, 0.728, 3.855], [-7.553, 2.908, 3.856], [-8.813, 0.728, 3.856], [-5.034, 2.912, 3.857], [-6.292, 0.729, 3.854], [-2.514, 2.912, 3.857], [-3.772, 0.724, 3.852], [-5.027, 1.453, 4.355], [-7.555, 1.451, 4.365], [-6.294, 3.64, 4.363], [-8.809, 3.633, 4.368], [-12.589, 1.453, 4.359], [-1.257, 3.644, 4.362], [-11.335, 3.633, 4.36], [-10.074, 1.457, 4.362], [-2.524, 1.458, 4.361], [-3.772, 3.635, 4.368], [-5.04, 1.457, 5.928], [-6.303, 3.636, 5.933], [-8.825, 3.637, 5.94], [-7.546, 1.456, 5.94], [-1.262, 3.636, 5.936], [-3.772, 3.645, 5.932], [-2.516, 1.473, 5.933], [-0.006, 1.46, 5.936], [-10.066, 1.448, 5.937], [-11.324, 3.643, 5.937], [-6.291, 2.187, 6.293], [-1.257, 2.188, 6.301], [-10.073, 4.364, 6.312], [-5.04, 0.001, 6.42], [-11.327, 2.182, 6.423], [-8.81, 2.18, 6.431], [-7.56, -0.001, 6.433], [-3.784, 2.194, 6.425], [-0.001, 0.004, 6.433], [-2.517, 0.014, 6.43], [-7.564, 4.365, 8.07], [-2.521, 0.005, 8.072], [-8.815, 2.182, 8.081], [-5.042, 0.007, 8.079], [-11.332, 2.186, 8.086], [-3.787, 2.175, 8.086], [-12.594, 0.007, 8.098], [-6.299, 2.181, 8.295], [-1.267, 2.18, 8.297], [-10.074, 0.007, 8.321], [-2.519, 2.903, 8.445], [-5.05, 2.916, 8.454], [-7.553, 2.906, 8.466], [-0.01, 2.91, 8.467], [-10.074, 2.923, 8.468], [-1.269, 0.729, 8.502], [-6.302, 0.728, 8.49], [-8.816, 0.726, 8.501], [-11.329, 0.732, 8.514], [-3.781, 0.723, 8.509], [-5.004, 1.634, 10.591], [-2.631, 4.068, 10.612], [-9.828, 1.636, 10.619], [-7.437, 4.057, 10.644], [-0.169, 1.584, 10.666], [-1.161, 3.788, 14.04], [-9.801, 3.788, 13.832], [-5.295, 3.811, 13.892], [-3.32, 1.609, 16.111], [-11.687, 1.601, 16.142], [-7.55, 1.602, 15.872], [-5.5, 3.781, 18.177], [-1.205, 3.794, 18.229], [-9.549, 3.772, 18.17]]}, "structure_relaxed_in_r2scan": {"lattice_angstrom": [[0.0, 4.361, 0.0], [-12.589, 0.0, 0.0], [-2.269, -0.169, 31.183]], "species": ["Na", "Na", "Na", "Na", "Na", "Na", "C", "C", "C", "C", "C", "C", "C", "C", "C", "C", "C", "C", "C", "C", "C", "C", "C", "C", "C", "C", "C", "C", "C", "C", "C", "C", "C", "C", "C", "C", "C", "C", "C", "C", "C", "C", "C", "C", "C", "C", "C", "C", "C", "C", "C", "C", "C", "C", "C", "C", "C", "C", "C", "C", "C", "C", "C", "C", "C", "C", "C", "C", "C", "C", "C", "C", "C", "C", "C", "C", "C", "C", "C", "C", "C", "C", "C", "C", "C", "C", "C", "C", "C", "C", "C", "C", "C", "C", "C", "C", "C", "C", "C", "C", "C", "C", "C", "C", "C", "C", "C", "C", "C", "C", "C", "C", "C", "C", "C", "C", "C", "C", "C", "C", "C", "C", "C", "C", "C", "C", "C", "C", "C", "C", "C", "C", "C", "C", "C", "C", "C", "C", "C", "C", "C", "C", "C", "C", "C", "C", "C", "C", "C", "C", "C", "C", "C", "C", "C", "C", "C", "C", "C", "C", "C", "C", "C", "C", "C", "C", "C", "C", "C", "C", "C", "C", "C", "C", "C", "C", "C", "C", "C", "C", "C", "C", "C", "C", "C", "C", "Na", "Na", "Na", "Na", "Na", "Na", "Na", "Na", "Na", "Na", "Na", "Na", "Na", "Na"], "cartesian_positions_angstrom": [[-3.032, 1.726, -10.575], [-9.303, 3.897, -10.543], [-7.313, 1.658, -10.541], [-1.036, 3.843, -10.516], [-11.432, 1.856, -10.441], [-5.136, 4.035, -10.413], [-0.0, 2.913, -8.456], [-6.296, 0.739, -8.452], [-1.262, 0.736, -8.411], [-10.08, 2.906, -8.422], [-3.787, 0.725, -8.446], [-2.523, 2.917, -8.479], [-8.813, 0.739, -8.463], [-7.558, 2.92, -8.464], [-11.334, 0.71, -8.332], [-5.04, 2.898, -8.294], [-3.777, 3.638, -8.038], [-10.073, 1.455, -8.066], [-0.005, 1.46, -8.056], [-6.302, 3.644, -8.077], [-11.334, 3.625, -7.998], [-1.265, 3.637, -8.053], [-2.522, 1.457, -8.076], [-8.815, 3.64, -8.07], [-5.038, 1.448, -8.008], [-7.559, 1.463, -8.055], [-1.258, 3.637, -6.421], [-11.332, 3.629, -6.398], [-2.521, 1.454, -6.42], [-12.587, 1.453, -6.399], [-8.817, 3.636, -6.424], [-7.556, 1.458, -6.427], [-5.036, 1.452, -6.393], [-6.288, 3.636, -6.399], [-10.078, 1.453, -6.406], [-3.778, 3.633, -6.407], [-0.0, 4.36, -5.916], [-2.519, 4.362, -5.93], [-1.262, 2.182, -5.931], [-11.33, 2.178, -5.915], [-10.074, 0.001, -5.922], [-7.556, 4.365, -5.934], [-3.778, 2.182, -5.919], [-6.296, 2.181, -5.92], [-5.031, -0.001, -5.915], [-8.816, 2.183, -5.934], [-6.299, 2.182, -4.366], [-1.258, 2.18, -4.368], [-0.004, 4.359, -4.364], [-7.552, 4.36, -4.369], [-11.331, 2.178, -4.363], [-2.517, 0.0, -4.369], [-3.774, 2.182, -4.366], [-10.069, 4.361, -4.368], [-8.813, 2.181, -4.371], [-5.036, -0.001, -4.362], [-3.776, 0.729, -3.856], [-5.038, 2.906, -3.856], [-1.26, 0.728, -3.856], [-2.516, 2.906, -3.858], [-11.331, 0.725, -3.856], [-0.0, 2.906, -3.855], [-8.812, 0.726, -3.86], [-10.071, 2.907, -3.857], [-6.295, 0.728, -3.856], [-7.556, 2.908, -3.858], [-3.777, 0.727, -2.313], [-5.036, 2.907, -2.313], [-1.259, 0.727, -2.313], [-2.518, 2.907, -2.313], [-11.33, 0.727, -2.313], [0.0, 2.907, -2.313], [-8.812, 0.727, -2.313], [-10.071, 2.907, -2.313], [-6.294, 0.727, -2.313], [-7.553, 2.907, -2.313], [-2.518, 1.454, -1.799], [-3.777, 3.634, -1.799], [0.0, 1.454, -1.799], [-1.259, 3.634, -1.799], [-10.071, 1.454, -1.799], [-11.33, 3.634, -1.799], [-7.553, 1.454, -1.799], [-8.812, 3.634, -1.799], [-5.036, 1.454, -1.799], [-6.294, 3.634, -1.799], [-2.518, 1.454, -0.257], [-3.777, 3.634, -0.257], [0.0, 1.454, -0.257], [-1.259, 3.634, -0.257], [-10.071, 1.454, -0.257], [-11.33, 3.634, -0.257], [-7.553, 1.454, -0.257], [-8.812, 3.634, -0.257], [-5.036, 1.454, -0.257], [-6.294, 3.634, -0.257], [-1.259, 2.18, 0.257], [-2.518, 4.361, 0.257], [-11.33, 2.18, 0.257], [0.0, 4.361, 0.257], [-8.812, 2.18, 0.257], [-10.071, 4.361, 0.257], [-6.294, 2.18, 0.257], [-7.553, 4.361, 0.257], [-3.777, 2.18, 0.257], [-5.036, 4.361, 0.257], [-1.259, 2.18, 1.799], [-2.518, 4.361, 1.799], [-11.33, 2.18, 1.799], [0.0, 4.361, 1.799], [-8.812, 2.18, 1.799], [-10.071, 4.361, 1.799], [-6.294, 2.18, 1.799], [-7.553, 4.361, 1.799], [-3.777, 2.18, 1.799], [-5.036, 4.361, 1.799], [0.0, 2.907, 2.313], [-1.259, 0.727, 2.313], [-10.071, 2.907, 2.313], [-11.33, 0.727, 2.313], [-7.553, 2.907, 2.313], [-8.812, 0.727, 2.313], [-5.036, 2.907, 2.313], [-6.294, 0.727, 2.313], [-2.518, 2.907, 2.313], [-3.777, 0.727, 2.313], [0.001, 2.911, 3.856], [-1.26, 0.731, 3.857], [-10.066, 2.909, 3.857], [-11.327, 0.731, 3.857], [-7.551, 2.911, 3.856], [-8.808, 0.731, 3.86], [-5.036, 2.911, 3.855], [-6.291, 0.732, 3.857], [-2.515, 2.91, 3.856], [-3.775, 0.727, 3.857], [-5.033, 1.459, 4.363], [-7.549, 1.46, 4.367], [-6.294, 3.638, 4.366], [-8.808, 3.636, 4.37], [-12.59, 1.457, 4.362], [-1.257, 3.637, 4.368], [-11.327, 3.636, 4.365], [-10.067, 1.456, 4.366], [-2.517, 1.458, 4.366], [-3.774, 3.634, 4.365], [-5.03, 1.455, 5.92], [-6.291, 3.641, 5.921], [-8.809, 3.64, 5.927], [-7.549, 1.458, 5.938], [-1.255, 3.639, 5.928], [-3.774, 3.639, 5.914], [-2.517, 1.454, 5.93], [0.004, 1.458, 5.926], [-10.068, 1.45, 5.924], [-11.331, 3.638, 5.918], [-6.281, 2.189, 6.392], [-1.254, 2.187, 6.388], [-10.073, 4.358, 6.42], [-5.032, 0.004, 6.414], [-11.325, 2.182, 6.393], [-8.819, 2.185, 6.404], [-7.548, 0.002, 6.435], [-3.775, 2.183, 6.399], [0.003, 0.006, 6.43], [-2.516, 0.0, 6.428], [-7.552, 4.343, 8.028], [-2.518, -0.015, 8.029], [-8.807, 2.154, 8.116], [-5.037, -0.01, 8.016], [-11.328, 2.156, 8.06], [-3.776, 2.15, 8.051], [-12.586, -0.01, 8.048], [-6.3, 2.15, 8.159], [-1.261, 2.148, 8.164], [-10.068, -0.006, 8.046], [-2.519, 2.883, 8.359], [-5.039, 2.895, 8.315], [-7.553, 2.886, 8.421], [-0.001, 2.89, 8.336], [-10.068, 2.899, 8.3], [-1.264, 0.681, 8.523], [-6.294, 0.686, 8.495], [-8.802, 0.69, 8.502], [-11.326, 0.705, 8.523], [-3.78, 0.697, 8.489], [-5.032, 1.66, 10.464], [-2.648, 4.089, 10.504], [-9.841, 1.649, 10.47], [-7.467, 4.135, 10.539], [-0.143, 1.496, 10.546], [-1.096, 3.731, 13.625], [-9.96, 3.807, 13.361], [-5.156, 3.789, 13.411], [-3.292, 1.606, 15.725], [-11.664, 1.597, 15.862], [-7.542, 1.606, 15.24], [-5.581, 3.781, 17.629], [-1.259, 3.829, 17.824], [-9.354, 3.732, 17.7]]}}], "run_times": ["structure search with the learned potential PET-MAD, 4 runs (102 to 200 atoms): 705 to 1,256 s each on 16 vCPUs (AMD EPYC).", "r²SCAN relaxation in our DFT code, 4 runs (102 to 200 atoms): 146 to 788 s each on 16 vCPUs (AMD EPYC, Intel Xeon).", "r²SCAN single point in our DFT code (184 atoms): 243 s on 16 vCPUs (AMD EPYC).", "r²SCAN single point in our DFT code, 3 runs (102 to 200 atoms): 40 to 77 s each on 16 vCPUs (AMD EPYC)."]}